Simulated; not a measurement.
{"series": "Oxygen vacancies in amorphous In–Sn oxide (In:Sn = 9:1)", "what_changes": "the site, named by the metals about the O that was taken out", "about": "These values are gathered from the members' own records, and the series may have further members that aren't given here. A pair of members is compared in the methods that have both. The methods disagree on it if two put it in opposite orders, each by more than any stated margin, and it's otherwise too close to tell if one is within that margin. Signs are counted likewise. A percentage is null where the mean size is within the margin. Agreement between methods doesn't show that they're right.", "quantities": [{"quantity": "the level (+2/0) from the conduction edge, in eV", "methods_and_checks": ["Plane-wave PAW DFT, in periodic amorphous cells of 52 to 72 metal atoms that a learned potential quenched and r²SCAN relaxed. r²SCAN found the structures, and the hybrids are single points there. DD-PBE0 has 1/ε∞ of exact exchange, and HISS is a double range-separated hybrid. \"HSE06, relaxed\" is no single point, but has each structure converged again in HSE06. At each charge DFT relaxed starting structures about the site, and for a full shell that stayed there a learned potential proposed more. The lowest form at the site was taken, which needn't be the lowest in the cell. Where hops were searched, it then settled, step by step, into any lower minimum that it reaches with its electrons kept, either over less than 0.2 eV or, if that minimum is no hop away, by a way no higher than its lowest hop. Values are for the settled form unless they say otherwise. A vacancy lies at that O site of the perfect film which is left over when all O are matched to those by the least movement, so it can move while trapped electrons stay on some of the same metals. An ionised one often settles at another site, and its main level then includes that move. Annealing, which wasn't done, would let an ionised one find lower sites and the glass close up further about it, and so raise its levels. Where no other start held two electrons, some moved metals or an O by 1 to 3 Å to make room for them, and how fast such a form arises is unknown. A formation energy has the Fermi level at the conduction edge, counts O from ½O₂ and H from ½H₂ at rest, and has Kumagai and Oba's correction for a charge's images. A level (q/q′) is the Fermi level at which those charges tie. Levels are counted from the same method's conduction edge in the perfect cell, with its atoms at rest, so a negative one is in the gap and a positive one in the band. A site that has no such form, as one that traps nothing, has no value. A random sample of defects was repeated, across some tens of amorphous oxides of In or Sn with various other cations. From each method's conduction edge, 136 levels lay on average 0.53 eV higher in r²SCAN than in the RPA with G₀W₀'s edge, and 0.38 higher in HSE06 (20 and 14% of G₀W₀'s gap). DD-PBE0's and HISS's differed from the RPA's by 2 and 4% of it (root mean squares), though their gaps are 19 and 23% wider. None of those was a one-electron level, or that of a hydroxyl's own search. Shallow forms may ionise in a larger cell. Nothing that this method gives for defects in this film has been checked against measurements. Against six measured amorphous oxides with Sn or Mg, HSE06's gaps were on average 31% too narrow, and HISS's and DD-PBE0's 12 and 15% off (root mean squares). What follows is of the same method in oxides of In, Ga and Zn alone. We found no measured thermodynamic level or formation energy of this defect in an amorphous film, so those and their trends with composition are unchecked. In crystalline ZnO, each method makes the vacancy deep, with no stable +1 charge, as is observed. Its filled level's depth there was 32% (1.0 eV) less than its absorption peak's energy in HSE06, which misses our bar of 0.8 eV, and 9 to 11% less in DD-PBE0 and HISS. With no bar set, 53 neutral vacancies' filled levels in amorphous InGaZnO₄ were compared with the mean optical depths of states in two sorts of transistor, which were put down to vacancies only by comparison with DFT. On average HSE06's were 17 and 31% too shallow, DD-PBE0's 36 and 13% too deep, and HISS's within 15%. HSE06's gap of amorphous InGaZnO₄ is 21% under measured ones, and DD-PBE0's and HISS's are 8 to 9% over."], "members": [{"member": "cell 1, site 100 (In3Sn)", "note": "Its trapped form is shallow in r²SCAN.", "r²SCAN": 0.89, "HSE06": 0.75, "DD-PBE0": 0.47, "HISS": 0.48}, {"member": "cell 1, site 117 (In2Sn)", "note": "It traps nothing in r²SCAN."}, {"member": "cell 1, site 131 (In4)", "note": "Its trapped form is shallow in r²SCAN.", "r²SCAN": 1.03, "HSE06": 0.8, "DD-PBE0": 0.54, "HISS": 0.44, "HSE06, relaxed": 0.74}, {"member": "cell 1, site 65 (In3Sn)", "note": "Its trapped form is shallow in r²SCAN.", "r²SCAN": 0.62, "HSE06": 0.49, "DD-PBE0": 0.21, "HISS": 0.17, "HSE06, relaxed": 0.43}, {"member": "cell 2, site 109 (In3Sn)", "note": "Its trapped form is shallow in r²SCAN.", "r²SCAN": 1.51, "HSE06": 1.51, "DD-PBE0": 1.23, "HISS": 1.34}, {"member": "cell 2, site 64 (In2Sn)", "note": "Its defect led to a lower form of the cell. Its trapped form is shallow in r²SCAN.", "r²SCAN": 2.36, "HSE06": 2.09, "DD-PBE0": 1.83, "HISS": 1.71, "HSE06, relaxed": 2.06}, {"member": "cell 2, site 69 (In4)", "note": "Its trapped form is shallow in r²SCAN.", "r²SCAN": 1.47, "HSE06": 1.29, "DD-PBE0": 1.03, "HISS": 0.98, "HSE06, relaxed": 1.21}, {"member": "cell 2, site 70 (In3Sn)", "note": "Its trapped form is shallow in r²SCAN.", "r²SCAN": 0.94, "HSE06": 0.84, "DD-PBE0": 0.58, "HISS": 0.58}, {"member": "cell 3, site 117 (In3)", "r²SCAN": 0.77, "HSE06": 0.63, "DD-PBE0": 0.36, "HISS": 0.34, "HSE06, relaxed": 0.59}, {"member": "cell 3, site 122 (In4)", "note": "Its trapped form is shallow in r²SCAN.", "r²SCAN": 0.52, "HSE06": 0.47, "DD-PBE0": 0.2, "HISS": 0.27, "HSE06, relaxed": 0.41}, {"member": "cell 3, site 134 (In4)", "note": "In r²SCAN its lowest trapped form lost its electrons when relaxed further."}, {"member": "cell 3, site 68 (In5)", "note": "Its trapped form is shallow in r²SCAN.", "r²SCAN": 1.29, "HSE06": 1.14, "DD-PBE0": 0.87, "HISS": 0.87, "HSE06, relaxed": 1.1}, {"member": "cell 4, site 101 (In4)", "note": "Its trapped form is shallow in r²SCAN.", "r²SCAN": 1.01, "HSE06": 0.85, "DD-PBE0": 0.59, "HISS": 0.59, "HSE06, relaxed": 0.81}, {"member": "cell 4, site 110 (In3Sn)", "r²SCAN": 1.05, "HSE06": 0.94, "DD-PBE0": 0.67, "HISS": 0.64, "HSE06, relaxed": 0.9}, {"member": "cell 4, site 76 (In3)", "note": "Its defect led to a lower form of the cell. Its trapped form is shallow in r²SCAN.", "r²SCAN": 1.47, "HSE06": 1.39, "DD-PBE0": 1.12, "HISS": 1.11, "HSE06, relaxed": 1.38}, {"member": "cell 4, site 77 (In4)", "r²SCAN": 0.31, "HSE06": 0.21, "DD-PBE0": -0.07, "HISS": -0.1, "HSE06, relaxed": 0.16}, {"member": "cell 5, site 123 (In2Sn)", "note": "It traps nothing in r²SCAN."}, {"member": "cell 5, site 128 (InSn2)", "r²SCAN": 0.81, "HSE06": 0.71, "DD-PBE0": 0.44, "HISS": 0.41, "HSE06, relaxed": 0.66}, {"member": "cell 5, site 129 (In3Sn)", "note": "Its defect led to a lower form of the cell. Its trapped form is shallow in r²SCAN.", "r²SCAN": 0.84, "HSE06": 0.72, "DD-PBE0": 0.46, "HISS": 0.41, "HSE06, relaxed": 0.7}, {"member": "cell 5, site 148 (In4)", "r²SCAN": 1.39, "HSE06": 1.28, "DD-PBE0": 1.0, "HISS": 1.01, "HSE06, relaxed": 1.24}, {"member": "cell 6, site 117 (In3Sn)", "r²SCAN": 0.87, "HSE06": 0.74, "DD-PBE0": 0.46, "HISS": 0.44}, {"member": "cell 6, site 138 (In3Sn)", "r²SCAN": 1.14, "HSE06": 0.88, "DD-PBE0": 0.61, "HISS": 0.5, "HSE06, relaxed": 0.84}, {"member": "cell 6, site 152 (In2Sn)", "note": "Its trapped form is shallow in r²SCAN.", "r²SCAN": 1.79, "HSE06": 1.71, "DD-PBE0": 1.43, "HISS": 1.53, "HSE06, relaxed": 1.65}], "agreement": {"margin": 0.05, "all methods": {"on_each_member's_sign": {"agree": 19, "disagree": 1}, "on_each_pair's_order": {"agree": 164, "disagree": 5, "too_close_to_tell": 21}}, "HSE06 against r²SCAN": {"on_each_member's_sign": {"agree": 20, "disagree": 0}, "on_each_pair's_order": {"agree": 168, "disagree": 1, "too_close_to_tell": 21}, "mean_difference": -0.132, "mean_absolute_difference_as_percent_of_the_mean_size": 12.0, "mean_absolute_difference_in_changes_between_members_as_percent_of_their_mean_size": 13.9}, "DD-PBE0 against r²SCAN": {"on_each_member's_sign": {"agree": 19, "disagree": 1}, "on_each_pair's_order": {"agree": 169, "disagree": 1, "too_close_to_tell": 20}, "mean_difference": -0.402, "mean_absolute_difference_as_percent_of_the_mean_size": 36.5, "mean_absolute_difference_in_changes_between_members_as_percent_of_their_mean_size": 13.1}, "HISS against r²SCAN": {"on_each_member's_sign": {"agree": 19, "disagree": 1}, "on_each_pair's_order": {"agree": 165, "disagree": 5, "too_close_to_tell": 20}, "mean_difference": -0.418, "mean_absolute_difference_as_percent_of_the_mean_size": 37.9, "mean_absolute_difference_in_changes_between_members_as_percent_of_their_mean_size": 24.2}, "HSE06, relaxed against r²SCAN": {"on_each_member's_sign": {"agree": 16, "disagree": 0}, "on_each_pair's_order": {"agree": 109, "disagree": 1, "too_close_to_tell": 10}, "mean_difference": -0.187, "mean_absolute_difference_as_percent_of_the_mean_size": 16.7, "mean_absolute_difference_in_changes_between_members_as_percent_of_their_mean_size": 13.0}}}, {"quantity": "the level (+2/0) from the conduction edge once each charge has made the most downhill of its lowest few hops, if any, in eV", "methods_and_checks": ["Plane-wave PAW DFT, in periodic amorphous cells of 52 to 72 metal atoms that a learned potential quenched and r²SCAN relaxed. r²SCAN found the structures, and the hybrids are single points there. DD-PBE0 has 1/ε∞ of exact exchange, and HISS is a double range-separated hybrid. \"HSE06, relaxed\" is no single point, but has each structure converged again in HSE06. At each charge DFT relaxed starting structures about the site, and for a full shell that stayed there a learned potential proposed more. The lowest form at the site was taken, which needn't be the lowest in the cell. Where hops were searched, it then settled, step by step, into any lower minimum that it reaches with its electrons kept, either over less than 0.2 eV or, if that minimum is no hop away, by a way no higher than its lowest hop. Values are for the settled form unless they say otherwise. A vacancy lies at that O site of the perfect film which is left over when all O are matched to those by the least movement, so it can move while trapped electrons stay on some of the same metals. An ionised one often settles at another site, and its main level then includes that move. Annealing, which wasn't done, would let an ionised one find lower sites and the glass close up further about it, and so raise its levels. Where no other start held two electrons, some moved metals or an O by 1 to 3 Å to make room for them, and how fast such a form arises is unknown. A formation energy has the Fermi level at the conduction edge, counts O from ½O₂ and H from ½H₂ at rest, and has Kumagai and Oba's correction for a charge's images. A level (q/q′) is the Fermi level at which those charges tie. Levels are counted from the same method's conduction edge in the perfect cell, with its atoms at rest, so a negative one is in the gap and a positive one in the band. A site that has no such form, as one that traps nothing, has no value. A random sample of defects was repeated, across some tens of amorphous oxides of In or Sn with various other cations. From each method's conduction edge, 136 levels lay on average 0.53 eV higher in r²SCAN than in the RPA with G₀W₀'s edge, and 0.38 higher in HSE06 (20 and 14% of G₀W₀'s gap). DD-PBE0's and HISS's differed from the RPA's by 2 and 4% of it (root mean squares), though their gaps are 19 and 23% wider. None of those was a one-electron level, or that of a hydroxyl's own search. Shallow forms may ionise in a larger cell. Nothing that this method gives for defects in this film has been checked against measurements. Against six measured amorphous oxides with Sn or Mg, HSE06's gaps were on average 31% too narrow, and HISS's and DD-PBE0's 12 and 15% off (root mean squares). What follows is of the same method in oxides of In, Ga and Zn alone. We found no measured thermodynamic level or formation energy of this defect in an amorphous film, so those and their trends with composition are unchecked. In crystalline ZnO, each method makes the vacancy deep, with no stable +1 charge, as is observed. Its filled level's depth there was 32% (1.0 eV) less than its absorption peak's energy in HSE06, which misses our bar of 0.8 eV, and 9 to 11% less in DD-PBE0 and HISS. With no bar set, 53 neutral vacancies' filled levels in amorphous InGaZnO₄ were compared with the mean optical depths of states in two sorts of transistor, which were put down to vacancies only by comparison with DFT. On average HSE06's were 17 and 31% too shallow, DD-PBE0's 36 and 13% too deep, and HISS's within 15%. HSE06's gap of amorphous InGaZnO₄ is 21% under measured ones, and DD-PBE0's and HISS's are 8 to 9% over."], "members": [{"member": "cell 1, site 100 (In3Sn)", "note": "Its trapped form is shallow in r²SCAN.", "r²SCAN": 1.02, "HSE06": 0.91, "DD-PBE0": 0.63, "HISS": 0.67}, {"member": "cell 1, site 131 (In4)", "note": "Its trapped form is shallow in r²SCAN.", "r²SCAN": 1.03, "HSE06": 0.8, "DD-PBE0": 0.54, "HISS": 0.44, "HSE06, relaxed": 0.74}, {"member": "cell 1, site 65 (In3Sn)", "note": "Its trapped form is shallow in r²SCAN.", "r²SCAN": 0.8, "HSE06": 0.6, "DD-PBE0": 0.33, "HISS": 0.19, "HSE06, relaxed": 0.53}, {"member": "cell 2, site 109 (In3Sn)", "note": "Its trapped form is shallow in r²SCAN.", "r²SCAN": 1.74, "HSE06": 1.65, "DD-PBE0": 1.38, "HISS": 1.42}, {"member": "cell 2, site 64 (In2Sn)", "note": "Its defect led to a lower form of the cell. Its trapped form is shallow in r²SCAN.", "r²SCAN": 2.36, "HSE06": 2.09, "DD-PBE0": 1.83, "HISS": 1.71, "HSE06, relaxed": 2.06}, {"member": "cell 2, site 69 (In4)", "note": "Its trapped form is shallow in r²SCAN.", "r²SCAN": 1.8, "HSE06": 1.69, "DD-PBE0": 1.42, "HISS": 1.44, "HSE06, relaxed": 1.62}, {"member": "cell 2, site 70 (In3Sn)", "note": "Its trapped form is shallow in r²SCAN.", "r²SCAN": 1.35, "HSE06": 1.19, "DD-PBE0": 0.94, "HISS": 0.9}, {"member": "cell 3, site 117 (In3)", "r²SCAN": 0.99, "HSE06": 0.84, "DD-PBE0": 0.56, "HISS": 0.52, "HSE06, relaxed": 0.79}, {"member": "cell 3, site 122 (In4)", "note": "Its trapped form is shallow in r²SCAN.", "r²SCAN": 0.61, "HSE06": 0.5, "DD-PBE0": 0.24, "HISS": 0.24, "HSE06, relaxed": 0.45}, {"member": "cell 3, site 68 (In5)", "note": "Its trapped form is shallow in r²SCAN.", "r²SCAN": 1.29, "HSE06": 1.14, "DD-PBE0": 0.87, "HISS": 0.87, "HSE06, relaxed": 1.1}, {"member": "cell 4, site 101 (In4)", "note": "Its trapped form is shallow in r²SCAN.", "r²SCAN": 1.01, "HSE06": 0.85, "DD-PBE0": 0.59, "HISS": 0.59, "HSE06, relaxed": 0.81}, {"member": "cell 4, site 110 (In3Sn)", "r²SCAN": 1.47, "HSE06": 1.25, "DD-PBE0": 0.98, "HISS": 0.82, "HSE06, relaxed": 1.18}, {"member": "cell 4, site 76 (In3)", "note": "Its defect led to a lower form of the cell. Its trapped form is shallow in r²SCAN.", "r²SCAN": 1.57, "HSE06": 1.45, "DD-PBE0": 1.18, "HISS": 1.15, "HSE06, relaxed": 1.42}, {"member": "cell 4, site 77 (In4)", "r²SCAN": 1.01, "HSE06": 0.9, "DD-PBE0": 0.62, "HISS": 0.62, "HSE06, relaxed": 0.84}, {"member": "cell 5, site 128 (InSn2)", "r²SCAN": 1.27, "HSE06": 1.07, "DD-PBE0": 0.8, "HISS": 0.66, "HSE06, relaxed": 1.03}, {"member": "cell 5, site 129 (In3Sn)", "note": "Its defect led to a lower form of the cell. Its trapped form is shallow in r²SCAN.", "r²SCAN": 0.84, "HSE06": 0.72, "DD-PBE0": 0.46, "HISS": 0.41, "HSE06, relaxed": 0.7}, {"member": "cell 5, site 148 (In4)", "r²SCAN": 1.39, "HSE06": 1.28, "DD-PBE0": 1.0, "HISS": 1.01, "HSE06, relaxed": 1.24}, {"member": "cell 6, site 117 (In3Sn)", "r²SCAN": 1.02, "HSE06": 0.82, "DD-PBE0": 0.55, "HISS": 0.37, "HSE06, relaxed": 0.78}, {"member": "cell 6, site 138 (In3Sn)", "r²SCAN": 1.64, "HSE06": 1.45, "DD-PBE0": 1.18, "HISS": 1.12, "HSE06, relaxed": 1.41}, {"member": "cell 6, site 152 (In2Sn)", "note": "Its trapped form is shallow in r²SCAN.", "r²SCAN": 1.79, "HSE06": 1.71, "DD-PBE0": 1.43, "HISS": 1.53, "HSE06, relaxed": 1.65}], "agreement": {"margin": 0.05, "all methods": {"on_each_member's_sign": {"agree": 20, "disagree": 0}, "on_each_pair's_order": {"agree": 159, "disagree": 2, "too_close_to_tell": 29}}, "HSE06 against r²SCAN": {"on_each_member's_sign": {"agree": 20, "disagree": 0}, "on_each_pair's_order": {"agree": 166, "disagree": 0, "too_close_to_tell": 24}, "mean_difference": -0.155, "mean_absolute_difference_as_percent_of_the_mean_size": 11.9, "mean_absolute_difference_in_changes_between_members_as_percent_of_their_mean_size": 12.5}, "DD-PBE0 against r²SCAN": {"on_each_member's_sign": {"agree": 20, "disagree": 0}, "on_each_pair's_order": {"agree": 166, "disagree": 0, "too_close_to_tell": 24}, "mean_difference": -0.424, "mean_absolute_difference_as_percent_of_the_mean_size": 32.6, "mean_absolute_difference_in_changes_between_members_as_percent_of_their_mean_size": 11.8}, "HISS against r²SCAN": {"on_each_member's_sign": {"agree": 20, "disagree": 0}, "on_each_pair's_order": {"agree": 159, "disagree": 2, "too_close_to_tell": 29}, "mean_difference": -0.466, "mean_absolute_difference_as_percent_of_the_mean_size": 35.8, "mean_absolute_difference_in_changes_between_members_as_percent_of_their_mean_size": 28.8}, "HSE06, relaxed against r²SCAN": {"on_each_member's_sign": {"agree": 17, "disagree": 0}, "on_each_pair's_order": {"agree": 120, "disagree": 1, "too_close_to_tell": 15}, "mean_difference": -0.208, "mean_absolute_difference_as_percent_of_the_mean_size": 16.2, "mean_absolute_difference_in_changes_between_members_as_percent_of_their_mean_size": 12.8}}}, {"quantity": "the level (+2/0) from the conduction edge with both charges at the chosen site, before any settling elsewhere, in eV", "methods_and_checks": ["Plane-wave PAW DFT, in periodic amorphous cells of 52 to 72 metal atoms that a learned potential quenched and r²SCAN relaxed. r²SCAN found the structures, and the hybrids are single points there. DD-PBE0 has 1/ε∞ of exact exchange, and HISS is a double range-separated hybrid. \"HSE06, relaxed\" is no single point, but has each structure converged again in HSE06. At each charge DFT relaxed starting structures about the site, and for a full shell that stayed there a learned potential proposed more. The lowest form at the site was taken, which needn't be the lowest in the cell. Where hops were searched, it then settled, step by step, into any lower minimum that it reaches with its electrons kept, either over less than 0.2 eV or, if that minimum is no hop away, by a way no higher than its lowest hop. Values are for the settled form unless they say otherwise. A vacancy lies at that O site of the perfect film which is left over when all O are matched to those by the least movement, so it can move while trapped electrons stay on some of the same metals. An ionised one often settles at another site, and its main level then includes that move. Annealing, which wasn't done, would let an ionised one find lower sites and the glass close up further about it, and so raise its levels. Where no other start held two electrons, some moved metals or an O by 1 to 3 Å to make room for them, and how fast such a form arises is unknown. A formation energy has the Fermi level at the conduction edge, counts O from ½O₂ and H from ½H₂ at rest, and has Kumagai and Oba's correction for a charge's images. A level (q/q′) is the Fermi level at which those charges tie. Levels are counted from the same method's conduction edge in the perfect cell, with its atoms at rest, so a negative one is in the gap and a positive one in the band. A site that has no such form, as one that traps nothing, has no value. A random sample of defects was repeated, across some tens of amorphous oxides of In or Sn with various other cations. From each method's conduction edge, 136 levels lay on average 0.53 eV higher in r²SCAN than in the RPA with G₀W₀'s edge, and 0.38 higher in HSE06 (20 and 14% of G₀W₀'s gap). DD-PBE0's and HISS's differed from the RPA's by 2 and 4% of it (root mean squares), though their gaps are 19 and 23% wider. None of those was a one-electron level, or that of a hydroxyl's own search. Shallow forms may ionise in a larger cell. Nothing that this method gives for defects in this film has been checked against measurements. Against six measured amorphous oxides with Sn or Mg, HSE06's gaps were on average 31% too narrow, and HISS's and DD-PBE0's 12 and 15% off (root mean squares). What follows is of the same method in oxides of In, Ga and Zn alone. We found no measured thermodynamic level or formation energy of this defect in an amorphous film, so those and their trends with composition are unchecked. In crystalline ZnO, each method makes the vacancy deep, with no stable +1 charge, as is observed. Its filled level's depth there was 32% (1.0 eV) less than its absorption peak's energy in HSE06, which misses our bar of 0.8 eV, and 9 to 11% less in DD-PBE0 and HISS. With no bar set, 53 neutral vacancies' filled levels in amorphous InGaZnO₄ were compared with the mean optical depths of states in two sorts of transistor, which were put down to vacancies only by comparison with DFT. On average HSE06's were 17 and 31% too shallow, DD-PBE0's 36 and 13% too deep, and HISS's within 15%. HSE06's gap of amorphous InGaZnO₄ is 21% under measured ones, and DD-PBE0's and HISS's are 8 to 9% over."], "members": [{"member": "cell 1, site 100 (In3Sn)", "note": "Its trapped form is shallow in r²SCAN.", "r²SCAN": 0.55, "HSE06": 0.33, "DD-PBE0": 0.06, "HISS": -0.03}, {"member": "cell 1, site 131 (In4)", "note": "Its trapped form is shallow in r²SCAN.", "r²SCAN": 1.03, "HSE06": 0.8, "DD-PBE0": 0.54, "HISS": 0.44, "HSE06, relaxed": 0.74}, {"member": "cell 1, site 65 (In3Sn)", "note": "Its trapped form is shallow in r²SCAN.", "r²SCAN": 0.62, "HSE06": 0.49, "DD-PBE0": 0.21, "HISS": 0.17, "HSE06, relaxed": 0.43}, {"member": "cell 2, site 109 (In3Sn)", "note": "Its trapped form is shallow in r²SCAN.", "r²SCAN": 1.04, "HSE06": 1.02, "DD-PBE0": 0.74, "HISS": 0.81}, {"member": "cell 2, site 64 (In2Sn)", "note": "Its defect led to a lower form of the cell. Its trapped form is shallow in r²SCAN.", "r²SCAN": 2.0, "HSE06": 1.77, "DD-PBE0": 1.51, "HISS": 1.4, "HSE06, relaxed": 1.75}, {"member": "cell 2, site 69 (In4)", "note": "Its trapped form is shallow in r²SCAN.", "r²SCAN": 0.88, "HSE06": 0.67, "DD-PBE0": 0.41, "HISS": 0.32, "HSE06, relaxed": 0.6}, {"member": "cell 2, site 70 (In3Sn)", "note": "Its trapped form is shallow in r²SCAN.", "r²SCAN": 0.94, "HSE06": 0.84, "DD-PBE0": 0.58, "HISS": 0.58}, {"member": "cell 3, site 117 (In3)", "r²SCAN": 0.77, "HSE06": 0.63, "DD-PBE0": 0.36, "HISS": 0.34, "HSE06, relaxed": 0.59}, {"member": "cell 3, site 122 (In4)", "note": "Its trapped form is shallow in r²SCAN.", "r²SCAN": 0.52, "HSE06": 0.47, "DD-PBE0": 0.2, "HISS": 0.27, "HSE06, relaxed": 0.41}, {"member": "cell 3, site 68 (In5)", "note": "Its trapped form is shallow in r²SCAN.", "r²SCAN": 0.74, "HSE06": 0.66, "DD-PBE0": 0.39, "HISS": 0.43, "HSE06, relaxed": 0.62}, {"member": "cell 4, site 101 (In4)", "note": "Its trapped form is shallow in r²SCAN.", "r²SCAN": 0.7, "HSE06": 0.52, "DD-PBE0": 0.26, "HISS": 0.24}, {"member": "cell 4, site 110 (In3Sn)", "r²SCAN": -0.08, "HSE06": -0.24, "DD-PBE0": -0.51, "HISS": -0.63, "HSE06, relaxed": -0.29}, {"member": "cell 4, site 76 (In3)", "note": "Its defect led to a lower form of the cell. Its trapped form is shallow in r²SCAN.", "r²SCAN": 1.21, "HSE06": 1.1, "DD-PBE0": 0.83, "HISS": 0.82}, {"member": "cell 4, site 77 (In4)", "r²SCAN": 0.31, "HSE06": 0.21, "DD-PBE0": -0.07, "HISS": -0.1, "HSE06, relaxed": 0.16}, {"member": "cell 5, site 128 (InSn2)", "r²SCAN": 0.37, "HSE06": 0.29, "DD-PBE0": 0.01, "HISS": 0.0, "HSE06, relaxed": 0.24}, {"member": "cell 5, site 129 (In3Sn)", "note": "Its defect led to a lower form of the cell. Its trapped form is shallow in r²SCAN.", "r²SCAN": 0.84, "HSE06": 0.72, "DD-PBE0": 0.46, "HISS": 0.41, "HSE06, relaxed": 0.7}, {"member": "cell 5, site 148 (In4)", "r²SCAN": 0.45, "HSE06": 0.33, "DD-PBE0": 0.05, "HISS": 0.01, "HSE06, relaxed": 0.3}, {"member": "cell 6, site 117 (In3Sn)", "r²SCAN": 0.01, "HSE06": -0.08, "DD-PBE0": -0.36, "HISS": -0.4}, {"member": "cell 6, site 138 (In3Sn)", "r²SCAN": 1.14, "HSE06": 0.88, "DD-PBE0": 0.61, "HISS": 0.5, "HSE06, relaxed": 0.84}], "agreement": {"margin": 0.05, "all methods": {"on_each_member's_sign": {"agree": 14, "disagree": 1, "too_close_to_tell": 4}, "on_each_pair's_order": {"agree": 150, "disagree": 5, "too_close_to_tell": 16}}, "HSE06 against r²SCAN": {"on_each_member's_sign": {"agree": 18, "disagree": 0, "too_close_to_tell": 1}, "on_each_pair's_order": {"agree": 155, "disagree": 1, "too_close_to_tell": 15}, "mean_difference": -0.138, "mean_absolute_difference_as_percent_of_the_mean_size": 18.5, "mean_absolute_difference_in_changes_between_members_as_percent_of_their_mean_size": 15.1}, "DD-PBE0 against r²SCAN": {"on_each_member's_sign": {"agree": 15, "disagree": 1, "too_close_to_tell": 3}, "on_each_pair's_order": {"agree": 156, "disagree": 1, "too_close_to_tell": 14}, "mean_difference": -0.408, "mean_absolute_difference_as_percent_of_the_mean_size": 54.6, "mean_absolute_difference_in_changes_between_members_as_percent_of_their_mean_size": 14.2}, "HISS against r²SCAN": {"on_each_member's_sign": {"agree": 14, "disagree": 1, "too_close_to_tell": 4}, "on_each_pair's_order": {"agree": 151, "disagree": 5, "too_close_to_tell": 15}, "mean_difference": -0.445, "mean_absolute_difference_as_percent_of_the_mean_size": 59.6, "mean_absolute_difference_in_changes_between_members_as_percent_of_their_mean_size": 26.2}, "HSE06, relaxed against r²SCAN": {"on_each_member's_sign": {"agree": 13, "disagree": 0}, "on_each_pair's_order": {"agree": 72, "disagree": 0, "too_close_to_tell": 6}, "mean_difference": -0.192, "mean_absolute_difference_as_percent_of_the_mean_size": 25.6, "mean_absolute_difference_in_changes_between_members_as_percent_of_their_mean_size": 14.4}}}, {"quantity": "the formation energy at charge +2, in eV", "methods_and_checks": ["Plane-wave PAW DFT, in periodic amorphous cells of 52 to 72 metal atoms that a learned potential quenched and r²SCAN relaxed. r²SCAN found the structures, and the hybrids are single points there. DD-PBE0 has 1/ε∞ of exact exchange, and HISS is a double range-separated hybrid. \"HSE06, relaxed\" is no single point, but has each structure converged again in HSE06. At each charge DFT relaxed starting structures about the site, and for a full shell that stayed there a learned potential proposed more. The lowest form at the site was taken, which needn't be the lowest in the cell. Where hops were searched, it then settled, step by step, into any lower minimum that it reaches with its electrons kept, either over less than 0.2 eV or, if that minimum is no hop away, by a way no higher than its lowest hop. Values are for the settled form unless they say otherwise. A vacancy lies at that O site of the perfect film which is left over when all O are matched to those by the least movement, so it can move while trapped electrons stay on some of the same metals. An ionised one often settles at another site, and its main level then includes that move. Annealing, which wasn't done, would let an ionised one find lower sites and the glass close up further about it, and so raise its levels. Where no other start held two electrons, some moved metals or an O by 1 to 3 Å to make room for them, and how fast such a form arises is unknown. A formation energy has the Fermi level at the conduction edge, counts O from ½O₂ and H from ½H₂ at rest, and has Kumagai and Oba's correction for a charge's images. A level (q/q′) is the Fermi level at which those charges tie. Levels are counted from the same method's conduction edge in the perfect cell, with its atoms at rest, so a negative one is in the gap and a positive one in the band. A site that has no such form, as one that traps nothing, has no value. A random sample of defects was repeated, across some tens of amorphous oxides of In or Sn with various other cations. From each method's conduction edge, 136 levels lay on average 0.53 eV higher in r²SCAN than in the RPA with G₀W₀'s edge, and 0.38 higher in HSE06 (20 and 14% of G₀W₀'s gap). DD-PBE0's and HISS's differed from the RPA's by 2 and 4% of it (root mean squares), though their gaps are 19 and 23% wider. None of those was a one-electron level, or that of a hydroxyl's own search. Shallow forms may ionise in a larger cell. Nothing that this method gives for defects in this film has been checked against measurements. Against six measured amorphous oxides with Sn or Mg, HSE06's gaps were on average 31% too narrow, and HISS's and DD-PBE0's 12 and 15% off (root mean squares). What follows is of the same method in oxides of In, Ga and Zn alone. We found no measured thermodynamic level or formation energy of this defect in an amorphous film, so those and their trends with composition are unchecked. In crystalline ZnO, each method makes the vacancy deep, with no stable +1 charge, as is observed. Its filled level's depth there was 32% (1.0 eV) less than its absorption peak's energy in HSE06, which misses our bar of 0.8 eV, and 9 to 11% less in DD-PBE0 and HISS. With no bar set, 53 neutral vacancies' filled levels in amorphous InGaZnO₄ were compared with the mean optical depths of states in two sorts of transistor, which were put down to vacancies only by comparison with DFT. On average HSE06's were 17 and 31% too shallow, DD-PBE0's 36 and 13% too deep, and HISS's within 15%. HSE06's gap of amorphous InGaZnO₄ is 21% under measured ones, and DD-PBE0's and HISS's are 8 to 9% over."], "members": [{"member": "cell 1, site 100 (In3Sn)", "note": "Its own metals are In2Sn.", "r²SCAN": 1.9, "HSE06": 1.93, "DD-PBE0": 2.49, "HISS": 2.97}, {"member": "cell 1, site 117 (In2Sn)", "r²SCAN": 1.39, "HSE06": 1.56, "DD-PBE0": 2.11, "HISS": 2.73, "HSE06, relaxed": 1.61}, {"member": "cell 1, site 131 (In4)", "r²SCAN": 1.0, "HSE06": 1.25, "DD-PBE0": 1.78, "HISS": 2.43, "HSE06, relaxed": 1.34}, {"member": "cell 1, site 65 (In3Sn)", "r²SCAN": 2.5, "HSE06": 2.46, "DD-PBE0": 3.02, "HISS": 3.47, "HSE06, relaxed": 2.55}, {"member": "cell 2, site 109 (In3Sn)", "note": "Its own metals are In4.", "r²SCAN": 1.13, "HSE06": 1.16, "DD-PBE0": 1.7, "HISS": 2.27, "HSE06, relaxed": 1.26}, {"member": "cell 2, site 64 (In2Sn)", "note": "Its own metals are In3. Its defect led to a lower form of the cell.", "r²SCAN": 0.44, "HSE06": 0.49, "DD-PBE0": 1.03, "HISS": 1.55, "HSE06, relaxed": 0.56}, {"member": "cell 2, site 69 (In4)", "r²SCAN": 1.16, "HSE06": 1.28, "DD-PBE0": 1.83, "HISS": 2.5, "HSE06, relaxed": 1.38}, {"member": "cell 2, site 70 (In3Sn)", "r²SCAN": 1.92, "HSE06": 1.92, "DD-PBE0": 2.47, "HISS": 3.04, "HSE06, relaxed": 1.99}, {"member": "cell 3, site 117 (In3)", "r²SCAN": 2.03, "HSE06": 2.09, "DD-PBE0": 2.64, "HISS": 3.22, "HSE06, relaxed": 2.18}, {"member": "cell 3, site 122 (In4)", "r²SCAN": 2.57, "HSE06": 2.51, "DD-PBE0": 3.07, "HISS": 3.47, "HSE06, relaxed": 2.6}, {"member": "cell 3, site 134 (In4)", "note": "Its own metals are In2Sn.", "r²SCAN": 1.99, "HSE06": 2.07, "DD-PBE0": 2.62, "HISS": 3.21, "HSE06, relaxed": 2.17}, {"member": "cell 3, site 68 (In5)", "note": "Its own metals are In3.", "r²SCAN": 1.53, "HSE06": 1.6, "DD-PBE0": 2.16, "HISS": 2.78, "HSE06, relaxed": 1.67}, {"member": "cell 4, site 101 (In4)", "note": "Its own metals are In3.", "r²SCAN": 1.56, "HSE06": 1.65, "DD-PBE0": 2.2, "HISS": 2.84, "HSE06, relaxed": 1.74}, {"member": "cell 4, site 110 (In3Sn)", "note": "Its own metals are In4.", "r²SCAN": 1.57, "HSE06": 1.66, "DD-PBE0": 2.21, "HISS": 2.87, "HSE06, relaxed": 1.76}, {"member": "cell 4, site 76 (In3)", "note": "Its own metals are In3Sn. Its defect led to a lower form of the cell.", "r²SCAN": 1.44, "HSE06": 1.39, "DD-PBE0": 1.94, "HISS": 2.5, "HSE06, relaxed": 1.37}, {"member": "cell 4, site 77 (In4)", "r²SCAN": 2.19, "HSE06": 2.37, "DD-PBE0": 2.92, "HISS": 3.71, "HSE06, relaxed": 2.48}, {"member": "cell 5, site 123 (In2Sn)", "note": "Its own metals are In3.", "r²SCAN": 0.61, "HSE06": 0.56, "DD-PBE0": 1.12, "HISS": 1.56, "HSE06, relaxed": 0.67}, {"member": "cell 5, site 128 (InSn2)", "note": "Its own metals are In4.", "r²SCAN": 2.05, "HSE06": 1.94, "DD-PBE0": 2.51, "HISS": 2.92, "HSE06, relaxed": 2.03}, {"member": "cell 5, site 129 (In3Sn)", "note": "Its defect led to a lower form of the cell.", "r²SCAN": 2.03, "HSE06": 2.05, "DD-PBE0": 2.6, "HISS": 3.18, "HSE06, relaxed": 2.1}, {"member": "cell 5, site 148 (In4)", "note": "Its own metals are In3.", "r²SCAN": 1.27, "HSE06": 1.18, "DD-PBE0": 1.74, "HISS": 2.17, "HSE06, relaxed": 1.25}, {"member": "cell 6, site 117 (In3Sn)", "note": "Its own metals are In4.", "r²SCAN": 1.22, "HSE06": 1.26, "DD-PBE0": 1.81, "HISS": 2.31}, {"member": "cell 6, site 138 (In3Sn)", "r²SCAN": 2.49, "HSE06": 2.68, "DD-PBE0": 3.22, "HISS": 3.92, "HSE06, relaxed": 2.74}, {"member": "cell 6, site 152 (In2Sn)", "note": "Its own metals are In3.", "r²SCAN": 0.51, "HSE06": 0.51, "DD-PBE0": 1.07, "HISS": 1.44, "HSE06, relaxed": 0.61}, {"member": "cell 6, site 80 (In4)", "note": "Its defect led to a lower form of the cell.", "r²SCAN": 1.05, "HSE06": 1.15, "DD-PBE0": 1.7, "HISS": 2.28, "HSE06, relaxed": 1.19}], "agreement": {"margin": 0.05, "all methods": {"on_each_member's_sign": {"agree": 24, "disagree": 0}, "on_each_pair's_order": {"agree": 237, "disagree": 13, "too_close_to_tell": 26}}, "HSE06 against r²SCAN": {"on_each_member's_sign": {"agree": 24, "disagree": 0}, "on_each_pair's_order": {"agree": 245, "disagree": 5, "too_close_to_tell": 26}, "mean_difference": 0.0487, "mean_absolute_difference_as_percent_of_the_mean_size": 5.2, "mean_absolute_difference_in_changes_between_members_as_percent_of_their_mean_size": 14.9}, "DD-PBE0 against r²SCAN": {"on_each_member's_sign": {"agree": 24, "disagree": 0}, "on_each_pair's_order": {"agree": 245, "disagree": 4, "too_close_to_tell": 27}, "mean_difference": 0.6, "mean_absolute_difference_as_percent_of_the_mean_size": 38.4, "mean_absolute_difference_in_changes_between_members_as_percent_of_their_mean_size": 13.9}, "HISS against r²SCAN": {"on_each_member's_sign": {"agree": 24, "disagree": 0}, "on_each_pair's_order": {"agree": 240, "disagree": 13, "too_close_to_tell": 23}, "mean_difference": 1.16, "mean_absolute_difference_as_percent_of_the_mean_size": 74.0, "mean_absolute_difference_in_changes_between_members_as_percent_of_their_mean_size": 29.9}, "HSE06, relaxed against r²SCAN": {"on_each_member's_sign": {"agree": 22, "disagree": 0}, "on_each_pair's_order": {"agree": 207, "disagree": 5, "too_close_to_tell": 19}, "mean_difference": 0.128, "mean_absolute_difference_as_percent_of_the_mean_size": 8.8, "mean_absolute_difference_in_changes_between_members_as_percent_of_their_mean_size": 16.2}}}, {"quantity": "the formation energy at charge 0, in eV", "methods_and_checks": ["Plane-wave PAW DFT, in periodic amorphous cells of 52 to 72 metal atoms that a learned potential quenched and r²SCAN relaxed. r²SCAN found the structures, and the hybrids are single points there. DD-PBE0 has 1/ε∞ of exact exchange, and HISS is a double range-separated hybrid. \"HSE06, relaxed\" is no single point, but has each structure converged again in HSE06. At each charge DFT relaxed starting structures about the site, and for a full shell that stayed there a learned potential proposed more. The lowest form at the site was taken, which needn't be the lowest in the cell. Where hops were searched, it then settled, step by step, into any lower minimum that it reaches with its electrons kept, either over less than 0.2 eV or, if that minimum is no hop away, by a way no higher than its lowest hop. Values are for the settled form unless they say otherwise. A vacancy lies at that O site of the perfect film which is left over when all O are matched to those by the least movement, so it can move while trapped electrons stay on some of the same metals. An ionised one often settles at another site, and its main level then includes that move. Annealing, which wasn't done, would let an ionised one find lower sites and the glass close up further about it, and so raise its levels. Where no other start held two electrons, some moved metals or an O by 1 to 3 Å to make room for them, and how fast such a form arises is unknown. A formation energy has the Fermi level at the conduction edge, counts O from ½O₂ and H from ½H₂ at rest, and has Kumagai and Oba's correction for a charge's images. A level (q/q′) is the Fermi level at which those charges tie. Levels are counted from the same method's conduction edge in the perfect cell, with its atoms at rest, so a negative one is in the gap and a positive one in the band. A site that has no such form, as one that traps nothing, has no value. A random sample of defects was repeated, across some tens of amorphous oxides of In or Sn with various other cations. From each method's conduction edge, 136 levels lay on average 0.53 eV higher in r²SCAN than in the RPA with G₀W₀'s edge, and 0.38 higher in HSE06 (20 and 14% of G₀W₀'s gap). DD-PBE0's and HISS's differed from the RPA's by 2 and 4% of it (root mean squares), though their gaps are 19 and 23% wider. None of those was a one-electron level, or that of a hydroxyl's own search. Shallow forms may ionise in a larger cell. Nothing that this method gives for defects in this film has been checked against measurements. Against six measured amorphous oxides with Sn or Mg, HSE06's gaps were on average 31% too narrow, and HISS's and DD-PBE0's 12 and 15% off (root mean squares). What follows is of the same method in oxides of In, Ga and Zn alone. We found no measured thermodynamic level or formation energy of this defect in an amorphous film, so those and their trends with composition are unchecked. In crystalline ZnO, each method makes the vacancy deep, with no stable +1 charge, as is observed. Its filled level's depth there was 32% (1.0 eV) less than its absorption peak's energy in HSE06, which misses our bar of 0.8 eV, and 9 to 11% less in DD-PBE0 and HISS. With no bar set, 53 neutral vacancies' filled levels in amorphous InGaZnO₄ were compared with the mean optical depths of states in two sorts of transistor, which were put down to vacancies only by comparison with DFT. On average HSE06's were 17 and 31% too shallow, DD-PBE0's 36 and 13% too deep, and HISS's within 15%. HSE06's gap of amorphous InGaZnO₄ is 21% under measured ones, and DD-PBE0's and HISS's are 8 to 9% over."], "members": [{"member": "cell 1, site 100 (In3Sn)", "note": "Its trapped form is shallow in r²SCAN.", "r²SCAN": 3.67, "HSE06": 3.43, "DD-PBE0": 3.44, "HISS": 3.93}, {"member": "cell 1, site 131 (In4)", "note": "Its trapped form is shallow in r²SCAN.", "r²SCAN": 3.06, "HSE06": 2.85, "DD-PBE0": 2.87, "HISS": 3.31, "HSE06, relaxed": 2.81}, {"member": "cell 1, site 65 (In3Sn)", "note": "Its trapped form is shallow in r²SCAN.", "r²SCAN": 3.74, "HSE06": 3.44, "DD-PBE0": 3.45, "HISS": 3.82, "HSE06, relaxed": 3.4}, {"member": "cell 2, site 109 (In3Sn)", "note": "Its trapped form is shallow in r²SCAN.", "r²SCAN": 4.15, "HSE06": 4.17, "DD-PBE0": 4.16, "HISS": 4.94}, {"member": "cell 2, site 64 (In2Sn)", "note": "Its defect led to a lower form of the cell. Its trapped form is shallow in r²SCAN.", "r²SCAN": 5.15, "HSE06": 4.67, "DD-PBE0": 4.7, "HISS": 4.97, "HSE06, relaxed": 4.67}, {"member": "cell 2, site 69 (In4)", "note": "Its trapped form is shallow in r²SCAN.", "r²SCAN": 4.11, "HSE06": 3.86, "DD-PBE0": 3.88, "HISS": 4.46, "HSE06, relaxed": 3.8}, {"member": "cell 2, site 70 (In3Sn)", "note": "Its trapped form is shallow in r²SCAN.", "r²SCAN": 3.8, "HSE06": 3.59, "DD-PBE0": 3.62, "HISS": 4.21}, {"member": "cell 3, site 117 (In3)", "r²SCAN": 3.57, "HSE06": 3.35, "DD-PBE0": 3.36, "HISS": 3.9, "HSE06, relaxed": 3.35}, {"member": "cell 3, site 122 (In4)", "note": "Its trapped form is shallow in r²SCAN.", "r²SCAN": 3.62, "HSE06": 3.44, "DD-PBE0": 3.47, "HISS": 4.02, "HSE06, relaxed": 3.42}, {"member": "cell 3, site 68 (In5)", "note": "Its trapped form is shallow in r²SCAN.", "r²SCAN": 4.1, "HSE06": 3.89, "DD-PBE0": 3.91, "HISS": 4.52, "HSE06, relaxed": 3.87}, {"member": "cell 4, site 101 (In4)", "note": "Its trapped form is shallow in r²SCAN.", "r²SCAN": 3.58, "HSE06": 3.34, "DD-PBE0": 3.38, "HISS": 4.02, "HSE06, relaxed": 3.37}, {"member": "cell 4, site 110 (In3Sn)", "r²SCAN": 3.66, "HSE06": 3.54, "DD-PBE0": 3.54, "HISS": 4.16, "HSE06, relaxed": 3.56}, {"member": "cell 4, site 76 (In3)", "note": "Its defect led to a lower form of the cell. Its trapped form is shallow in r²SCAN.", "r²SCAN": 4.38, "HSE06": 4.18, "DD-PBE0": 4.19, "HISS": 4.72, "HSE06, relaxed": 4.13}, {"member": "cell 4, site 77 (In4)", "r²SCAN": 2.82, "HSE06": 2.79, "DD-PBE0": 2.78, "HISS": 3.51, "HSE06, relaxed": 2.8}, {"member": "cell 5, site 128 (InSn2)", "r²SCAN": 3.68, "HSE06": 3.37, "DD-PBE0": 3.38, "HISS": 3.74, "HSE06, relaxed": 3.36}, {"member": "cell 5, site 129 (In3Sn)", "note": "Its defect led to a lower form of the cell. Its trapped form is shallow in r²SCAN.", "r²SCAN": 3.72, "HSE06": 3.5, "DD-PBE0": 3.51, "HISS": 4.0, "HSE06, relaxed": 3.5}, {"member": "cell 5, site 148 (In4)", "r²SCAN": 4.04, "HSE06": 3.74, "DD-PBE0": 3.74, "HISS": 4.18, "HSE06, relaxed": 3.73}, {"member": "cell 6, site 117 (In3Sn)", "r²SCAN": 2.95, "HSE06": 2.73, "DD-PBE0": 2.73, "HISS": 3.18, "HSE06, relaxed": 2.72}, {"member": "cell 6, site 138 (In3Sn)", "r²SCAN": 4.76, "HSE06": 4.43, "DD-PBE0": 4.45, "HISS": 4.92, "HSE06, relaxed": 4.42}, {"member": "cell 6, site 152 (In2Sn)", "note": "Its trapped form is shallow in r²SCAN.", "r²SCAN": 4.08, "HSE06": 3.92, "DD-PBE0": 3.94, "HISS": 4.49, "HSE06, relaxed": 3.91}], "agreement": {"margin": 0.05, "all methods": {"on_each_member's_sign": {"agree": 20, "disagree": 0}, "on_each_pair's_order": {"agree": 150, "disagree": 13, "too_close_to_tell": 27}}, "HSE06 against r²SCAN": {"on_each_member's_sign": {"agree": 20, "disagree": 0}, "on_each_pair's_order": {"agree": 163, "disagree": 3, "too_close_to_tell": 24}, "mean_difference": -0.221, "mean_absolute_difference_as_percent_of_the_mean_size": 5.8, "mean_absolute_difference_in_changes_between_members_as_percent_of_their_mean_size": 18.2}, "DD-PBE0 against r²SCAN": {"on_each_member's_sign": {"agree": 20, "disagree": 0}, "on_each_pair's_order": {"agree": 163, "disagree": 2, "too_close_to_tell": 25}, "mean_difference": -0.207, "mean_absolute_difference_as_percent_of_the_mean_size": 5.4, "mean_absolute_difference_in_changes_between_members_as_percent_of_their_mean_size": 17.5}, "HISS against r²SCAN": {"on_each_member's_sign": {"agree": 20, "disagree": 0}, "on_each_pair's_order": {"agree": 151, "disagree": 13, "too_close_to_tell": 26}, "mean_difference": 0.318, "mean_absolute_difference_as_percent_of_the_mean_size": 8.8, "mean_absolute_difference_in_changes_between_members_as_percent_of_their_mean_size": 39.0}, "HSE06, relaxed against r²SCAN": {"on_each_member's_sign": {"agree": 17, "disagree": 0}, "on_each_pair's_order": {"agree": 114, "disagree": 4, "too_close_to_tell": 18}, "mean_difference": -0.247, "mean_absolute_difference_as_percent_of_the_mean_size": 6.5, "mean_absolute_difference_in_changes_between_members_as_percent_of_their_mean_size": 16.7}}}, {"quantity": "the barrier of the lowest hop found at charge +2 (the vacancy moves), in eV", "methods_and_checks": ["Plane-wave PAW DFT, in periodic amorphous cells of 52 to 72 metal atoms that a learned potential quenched and r²SCAN relaxed. r²SCAN found the structures, and the hybrids are single points there. DD-PBE0 has 1/ε∞ of exact exchange, and HISS is a double range-separated hybrid. \"HSE06, relaxed\" is no single point, but has each structure converged again in HSE06. At each charge DFT relaxed starting structures about the site, and for a full shell that stayed there a learned potential proposed more. The lowest form at the site was taken, which needn't be the lowest in the cell. Where hops were searched, it then settled, step by step, into any lower minimum that it reaches with its electrons kept, either over less than 0.2 eV or, if that minimum is no hop away, by a way no higher than its lowest hop. Values are for the settled form unless they say otherwise. A vacancy lies at that O site of the perfect film which is left over when all O are matched to those by the least movement, so it can move while trapped electrons stay on some of the same metals. An ionised one often settles at another site, and its main level then includes that move. Annealing, which wasn't done, would let an ionised one find lower sites and the glass close up further about it, and so raise its levels. Where no other start held two electrons, some moved metals or an O by 1 to 3 Å to make room for them, and how fast such a form arises is unknown. A hop moves an O or H by over 1.5 Å to another site, or changes what an H is bonded to. It keeps any trapped electrons at every minimum and saddle on its way, and in r²SCAN has a barrier back of at least 0.15 eV. Its barrier is r²SCAN's highest saddle over the start, with no zero-point energy or correction for images. Where it has several, those within 0.1 eV of that one were tested too, and some lower ones, as where its prefactor is large. Its rate adds the waiting time over any of them that lengthens the wait by a quarter or more in some method. An untested one may still be the slowest. A rate is along that one way, and counts no time in any minimum but the start. A hop's end may fall further. A single hop may be undone, so these aren't the activation energies of diffusion. A hop is a site's lowest of its sort in r²SCAN, even where the defect would sooner ionise. A site has no value where none of that sort was converged, and may have none where its search suggests a lower one, so those that have one needn't be typical. Nor has it one in a method in which the hop is shallow, with a filled level at its start or a counted saddle over the conduction edge or within 0.3 eV of it. A random sample of defects was repeated, across some tens of amorphous oxides of In or Sn with various other cations. Against the RPA at the same structures, 227 barriers differed by 14% of their mean in r²SCAN, 8% in HSE06, 7% in DD-PBE0 and 18% in HISS (root mean squares). On average r²SCAN's were 7% lower, and HISS's 7% higher. The following tests are of the same methods in amorphous In–Ga–Zn oxides, and not in this film. Converged again in cells eight times as large, in r²SCAN at the lower cutoff, 61 barriers moved by 0.10 eV (root mean square; 12% of their mean), and most where the defect rearranges the film widely. Nine more had saddles whose filled level lay over r²SCAN's conduction edge or within 0.3 eV of it, and at least four of those ionised. Even with their electrons kept at the defect, the nine fell by 25% on average (17% in HSE06 at those structures), and two by over 75%. Nothing that this method gives for defects in this film has been checked against measurements. Against six measured amorphous oxides with Sn or Mg, HSE06's gaps were on average 31% too narrow, and HISS's and DD-PBE0's 12 and 15% off (root mean squares). What follows is of the same method in oxides of In, Ga and Zn alone. We found no measured barrier or rate that is known to be this defect's, so these values are unchecked. Models of films' anneals and transistors' drift that were built on like calculations have missed their tests against measurements."], "members": [{"member": "cell 1, site 100 (In3Sn)", "note": "Its own metals are In2Sn.", "r²SCAN": 0.31, "HSE06": 0.12, "DD-PBE0": 0.14, "HISS": -0.1}, {"member": "cell 1, site 117 (In2Sn)", "r²SCAN": 0.56, "HSE06": 0.47, "DD-PBE0": 0.48, "HISS": 0.46, "HSE06, relaxed": 0.51}, {"member": "cell 1, site 131 (In4)", "r²SCAN": 0.78, "HSE06": 0.64, "DD-PBE0": 0.65, "HISS": 0.58, "HSE06, relaxed": 0.62}, {"member": "cell 1, site 65 (In3Sn)", "r²SCAN": 0.43, "HSE06": 0.52, "DD-PBE0": 0.52, "HISS": 0.64, "HSE06, relaxed": 0.52}, {"member": "cell 2, site 109 (In3Sn)", "note": "Its own metals are In4.", "r²SCAN": 0.69, "HSE06": 0.76, "DD-PBE0": 0.76, "HISS": 0.86, "HSE06, relaxed": 0.71}, {"member": "cell 2, site 64 (In2Sn)", "note": "Its own metals are In3. Its defect led to a lower form of the cell.", "r²SCAN": 0.43, "HSE06": 0.53, "DD-PBE0": 0.52, "HISS": 0.67, "HSE06, relaxed": 0.51}, {"member": "cell 2, site 69 (In4)", "r²SCAN": 0.35, "HSE06": 0.22, "DD-PBE0": 0.23, "HISS": 0.05, "HSE06, relaxed": 0.19}, {"member": "cell 2, site 70 (In3Sn)", "r²SCAN": 1.28, "HSE06": 1.28, "DD-PBE0": 1.28, "HISS": 1.36, "HSE06, relaxed": 1.32}, {"member": "cell 3, site 117 (In3)", "r²SCAN": 0.26, "HSE06": 0.29, "DD-PBE0": 0.29, "HISS": 0.34}, {"member": "cell 3, site 122 (In4)", "r²SCAN": 0.33, "HSE06": 0.5, "DD-PBE0": 0.49, "HISS": 0.75, "HSE06, relaxed": 0.49}, {"member": "cell 3, site 134 (In4)", "note": "Its own metals are In2Sn.", "r²SCAN": 0.75, "HSE06": 0.87, "DD-PBE0": 0.87, "HISS": 1.04, "HSE06, relaxed": 0.83}, {"member": "cell 3, site 68 (In5)", "note": "Its own metals are In3.", "r²SCAN": 0.69, "HSE06": 0.71, "DD-PBE0": 0.7, "HISS": 0.71, "HSE06, relaxed": 0.71}, {"member": "cell 4, site 101 (In4)", "note": "Its own metals are In3.", "r²SCAN": 0.45, "HSE06": 0.45, "DD-PBE0": 0.45, "HISS": 0.44, "HSE06, relaxed": 0.44}, {"member": "cell 4, site 110 (In3Sn)", "note": "Its own metals are In4.", "r²SCAN": 0.42, "HSE06": 0.44, "DD-PBE0": 0.43, "HISS": 0.48, "HSE06, relaxed": 0.44}, {"member": "cell 4, site 76 (In3)", "note": "Its own metals are In3Sn. Its defect led to a lower form of the cell.", "r²SCAN": 0.4, "HSE06": 0.5, "DD-PBE0": 0.5, "HISS": 0.57}, {"member": "cell 4, site 77 (In4)", "r²SCAN": 0.24, "HSE06": 0.27, "DD-PBE0": 0.27, "HISS": 0.3, "HSE06, relaxed": 0.3}, {"member": "cell 5, site 123 (In2Sn)", "note": "Its own metals are In3.", "r²SCAN": 0.8, "HSE06": 0.68, "DD-PBE0": 0.69, "HISS": 0.6, "HSE06, relaxed": 0.67}, {"member": "cell 5, site 128 (InSn2)", "note": "Its own metals are In4.", "r²SCAN": 0.39, "HSE06": 0.39, "DD-PBE0": 0.39, "HISS": 0.4, "HSE06, relaxed": 0.39}, {"member": "cell 5, site 129 (In3Sn)", "note": "Its defect led to a lower form of the cell.", "r²SCAN": 0.6, "HSE06": 0.46, "DD-PBE0": 0.47, "HISS": 0.29, "HSE06, relaxed": 0.49}, {"member": "cell 5, site 148 (In4)", "note": "Its own metals are In3.", "r²SCAN": 0.75, "HSE06": 0.81, "DD-PBE0": 0.81, "HISS": 0.92, "HSE06, relaxed": 0.81}, {"member": "cell 6, site 117 (In3Sn)", "note": "Its own metals are In4.", "r²SCAN": 0.39, "HSE06": 0.37, "DD-PBE0": 0.37, "HISS": 0.41}, {"member": "cell 6, site 138 (In3Sn)", "r²SCAN": 0.67, "HSE06": 0.62, "DD-PBE0": 0.63, "HISS": 0.59, "HSE06, relaxed": 0.58}, {"member": "cell 6, site 152 (In2Sn)", "note": "Its own metals are In3.", "r²SCAN": 1.04, "HSE06": 1.02, "DD-PBE0": 1.02, "HISS": 1.11, "HSE06, relaxed": 1.0}, {"member": "cell 6, site 80 (In4)", "note": "Its defect led to a lower form of the cell.", "r²SCAN": 0.43, "HSE06": 0.41, "DD-PBE0": 0.42, "HISS": 0.41, "HSE06, relaxed": 0.38}]}, {"quantity": "the barrier of the lowest hop found at charge 0 (the vacancy moves), in eV", "methods_and_checks": ["Plane-wave PAW DFT, in periodic amorphous cells of 52 to 72 metal atoms that a learned potential quenched and r²SCAN relaxed. r²SCAN found the structures, and the hybrids are single points there. DD-PBE0 has 1/ε∞ of exact exchange, and HISS is a double range-separated hybrid. \"HSE06, relaxed\" is no single point, but has each structure converged again in HSE06. At each charge DFT relaxed starting structures about the site, and for a full shell that stayed there a learned potential proposed more. The lowest form at the site was taken, which needn't be the lowest in the cell. Where hops were searched, it then settled, step by step, into any lower minimum that it reaches with its electrons kept, either over less than 0.2 eV or, if that minimum is no hop away, by a way no higher than its lowest hop. Values are for the settled form unless they say otherwise. A vacancy lies at that O site of the perfect film which is left over when all O are matched to those by the least movement, so it can move while trapped electrons stay on some of the same metals. An ionised one often settles at another site, and its main level then includes that move. Annealing, which wasn't done, would let an ionised one find lower sites and the glass close up further about it, and so raise its levels. Where no other start held two electrons, some moved metals or an O by 1 to 3 Å to make room for them, and how fast such a form arises is unknown. A hop moves an O or H by over 1.5 Å to another site, or changes what an H is bonded to. It keeps any trapped electrons at every minimum and saddle on its way, and in r²SCAN has a barrier back of at least 0.15 eV. Its barrier is r²SCAN's highest saddle over the start, with no zero-point energy or correction for images. Where it has several, those within 0.1 eV of that one were tested too, and some lower ones, as where its prefactor is large. Its rate adds the waiting time over any of them that lengthens the wait by a quarter or more in some method. An untested one may still be the slowest. A rate is along that one way, and counts no time in any minimum but the start. A hop's end may fall further. A single hop may be undone, so these aren't the activation energies of diffusion. A hop is a site's lowest of its sort in r²SCAN, even where the defect would sooner ionise. A site has no value where none of that sort was converged, and may have none where its search suggests a lower one, so those that have one needn't be typical. Nor has it one in a method in which the hop is shallow, with a filled level at its start or a counted saddle over the conduction edge or within 0.3 eV of it. A random sample of defects was repeated, across some tens of amorphous oxides of In or Sn with various other cations. Against the RPA at the same structures, 227 barriers differed by 14% of their mean in r²SCAN, 8% in HSE06, 7% in DD-PBE0 and 18% in HISS (root mean squares). On average r²SCAN's were 7% lower, and HISS's 7% higher. The following tests are of the same methods in amorphous In–Ga–Zn oxides, and not in this film. Converged again in cells eight times as large, in r²SCAN at the lower cutoff, 61 barriers moved by 0.10 eV (root mean square; 12% of their mean), and most where the defect rearranges the film widely. Nine more had saddles whose filled level lay over r²SCAN's conduction edge or within 0.3 eV of it, and at least four of those ionised. Even with their electrons kept at the defect, the nine fell by 25% on average (17% in HSE06 at those structures), and two by over 75%. Nothing that this method gives for defects in this film has been checked against measurements. Against six measured amorphous oxides with Sn or Mg, HSE06's gaps were on average 31% too narrow, and HISS's and DD-PBE0's 12 and 15% off (root mean squares). What follows is of the same method in oxides of In, Ga and Zn alone. We found no measured barrier or rate that is known to be this defect's, so these values are unchecked. Models of films' anneals and transistors' drift that were built on like calculations have missed their tests against measurements."], "members": [{"member": "cell 4, site 110 (In3Sn)", "note": "In r²SCAN it would probably ionise first.", "r²SCAN": 0.76, "HSE06": 0.52, "DD-PBE0": 0.52, "HSE06, relaxed": 0.5}, {"member": "cell 4, site 77 (In4)", "note": "In r²SCAN it would probably ionise first.", "DD-PBE0": 2.22}, {"member": "cell 6, site 117 (In3Sn)", "note": "In r²SCAN it would probably ionise first.", "DD-PBE0": 1.58, "HISS": 1.9}]}]}